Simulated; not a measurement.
{"formula": "HgBeSe2", "space_group": "Pna2_1", "property": "refractive index and optical absorption", "method": {"name": "r²SCAN by independent particles, moved to HSE06's gap, without excitons, local fields, phonons or spin–orbit coupling", "program": "dft", "known_error": "In our tests on 54 crystals with direct gaps over 1.2 eV, it missed the refractive index measured below the gap by 3% on average, while Abbe numbers were about a quarter too high, and absorption near the edge was often only half the measured."}, "notes": ["If p, d or f levels of Hg form a band edge, spin–orbit coupling mixes them, which can shrink the spread between polarisations.", "The onsets share the error of HSE06's gap. In our tests on 150 semiconductors to which it gave 1 to 4 eV, HSE06 missed the measured gap by 0.3 eV on average, and was up to about 1 eV too narrow in ionic ones.", "The remaining notes are on the crystal's structure and ground state.", "The gap in r²SCAN is typically 20 to 30% too narrow, by our tests.", "With spin–orbit coupling a gap in r²SCAN is usually too narrow, so it needn't be nearer the real one than the gap without."], "caution": "Some of these results are doubtful; see the notes after them.", "values": {"refractive_index_at_long_wavelengths": 2.71, "electronic_permittivity": 7.36, "refractive_index_at_589_nm": 3.1, "refractive_index_at_589_nm_by_polarisation": {"along a": 2.94, "along b": 3.18, "along c": 3.17}, "birefringence_at_long_wavelengths": 0.131, "birefringence_at_589_nm": 0.238, "abbe_number": null, "onset_of_direct_absorption_at_1_per_μm_eV": 1.99, "onset_above_band_gap_eV": 0.07, "onset_of_direct_absorption_at_10_per_μm_eV": 3.03, "direct_absorption_at_589_nm_per_μm": 2.3, "efficiency_of_an_ideal_solar_cell_0.5_μm_thick_by_direct_absorption_percent": 22.1}, "structure": {"cell": {"a": 6.795, "b": 8.028, "c": 6.568}, "sites": [["Hg", "4a", 0.0884, 0.1249, 0], ["Be", "4a", 0.0717, 0.6255, 0.0068], ["Se", "4a", 0.0532, 0.5962, 0.6654], ["Se", "4a", 0.1098, 0.1527, 0.598]], "relaxed_in": "r²SCAN", "starting_structure": "a calculated one from the Alexandria database"}, "ground_state": {"method": "r²SCAN", "program": "dft", "energy_above_hull_meV_per_atom": 30, "magnetic_order": "none"}, "notes_on_the_results": {"notes": ["Every transition is moved up by 0.48 eV, which makes the least direct gap 1.92 eV, as in HSE06. That is also its band gap.", "The transition across r²SCAN's least direct gap, at Γ, is allowed: its Kane energy 2|p|²/m is 5.5 eV, as a mean over polarisations (7.1 along a, 9.3 along b and 0.00 along c). That is summed over the 2 transitions within about 0.03 eV of the lowest. Another strong transition lies only 0.14 eV higher, and isn't counted.", "Some polarisation reaches 1 per μm at 1.96 eV, and at 2.08 eV all of them do, a spread of 0.13 eV. By axis, it is first reached at 1.96 eV along a, 1.97 eV along b and 2.08 eV along c.", "Up to 9 eV, the mean ε₂, smoothed, has peaks of 12 at 3.8 eV and 9.9 at 7.1 eV.", "Light of 589 nm lies above the direct gap, so the index there is the real part of a complex one, which we haven't tested and which can change fast with the wavelength. The mean index rises by 0.1739 from 656 to 486 nm, for an Abbe number of 12.1, which doesn't count, since the crystal absorbs at or near those wavelengths.", "Sunlight (AM1.5G) offers 16.5 mA/cm² above the band gap of 1.92 eV, of which a film 500 nm thick on a mirror, with no reflection at its front, absorbs 14.8. With only the radiative loss of a perfect absorber with that gap, a film's efficiency would be 22.1%.", "Spin–orbit coupling, which is left out, narrows the least direct gap by 0.13 eV, and may move the onsets by as much."]}, "run_times": {"this_property": ["HSE06 single point (16 atoms, 54 k-points): 3.7 min on 16 vCPUs (Intel Xeon).", "r²SCAN single point with independent-particle optics, 2 runs (16 atoms, 48 k-points): 44 s (1 k-point for the optics, 24 empty bands) and 13 min (68 empty bands) on 4 vCPUs (Intel Xeon).", "Together these used 1.9 vCPU-hours."]}}